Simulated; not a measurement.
{"material": "amorphous Hf₀.₈B₀.₂O₁.₉ on GaN", "family": "amorphous insulators on GaN and silicon carbide", "design": {"channel": "GaN", "host": "Hf", "guest": "B", "share": 0.2, "nitrogen": 0}, "what": "one periodic stack of amorphous Hf₀.₈B₀.₂O₁.₉ and GaN(0001), with two interfaces", "formula": "Ga120Hf32B8H18N120O85", "method": "Quenched from the melt with the learned potential PET-MAD, and partly relaxed in r²SCAN with the channel's inner planes held. The barriers use this stack's line-up, HSE06 edges for the channel, and dielectric-dependent PBE0 edges for the vibrating glass. The channel is two mirrored halves, whose backs are capped with hydrogen and face each other across a gap.", "check_against_measurements": {"summary": "Barriers for holes were compared with 18 photoemission values from three groups, mostly of simple oxides on GaN. A change of insulator within one group's values was 0.63 eV off, against 1.03 eV for predicting no change, but among the metal oxides alone it was hardly better than predicting no change. Barriers for electrons failed the same check (1.6 eV off, no better than no change), and oxynitrides, the interface's own dipole and the other properties are unchecked.", "properties": {"barrier for holes": {"bar": "missed, with an error in a change of 0.63 eV, where 0.5 was allowed and predicting no change gives 1.03", "least_change_taken_as_resolved": "0.65 eV"}}, "failed": {"barrier for electrons": "an error in a change of 1.63 eV, against a bar of 0.50 and 1.60 for predicting no change"}}, "known_limit": "Against 12 measured cases on GaN and SiC, ten of this method's conduction edges were within about 0.8 eV, as often high as low. MgO's was about 3 eV too low, and that of an oxide of Al and Ti 1.5 eV too high. So a change in the barrier for electrons between insulators was no better than predicting none.", "caveats": ["By our own rule, a cell is partly crystallised if its cations' strongest Bragg peak is over half a perfect crystal's. Glassy ones have 0.15 to 0.4 of it, and some lie between.", "The hybrid's gaps of these glasses can miss those of real films by about 2 eV either way. Silica's is 9.9 eV against a measured 8.9 (Afanas'ev and Stesmans, 2000), and MgO's barriers on GaN are 2.3 eV for holes and 0.1 for electrons, against a measured 1.2 and 2.8 (Supardan and colleagues, 2019)."], "against_photoemission": "This very pair wasn't compared. In the check's HfO₂ on GaN, the barrier for holes is 0.31 eV above the median of 2 series of measurements (whose values span 1.3 eV). This design may miss by another amount.", "quench_ps": 13.8, "partly_crystallised": false, "strongest_bragg_peak_of_the_cations": 0.239, "barriers_ev": {"electrons": 2.304, "holes": 0.862}, "r2scan_gap_at_one_k_point_ev": 1.452, "largest_force_left_ev_angstrom": 0.313, "structure_from_learned_potential": {"lattice_angstrom": [[9.567, 5.524, 0.0], [-9.567, 5.524, 0.0], [0.0, 0.0, 46.676]], "sites_fractional": [["Ga", 0.9958, 0.4947, 0.6034], ["Ga", 0.1612, 0.8261, 0.6025], ["Ga", 0.9927, 0.99, 0.5998], ["Ga", 0.1658, 0.325, 0.6005], ["Ga", 0.3284, 0.6598, 0.6009], ["Ga", 0.3282, 0.1646, 0.6013], ["Ga", 0.5064, 0.5008, 0.5999], ["Ga", 0.6603, 0.8272, 0.6011], ["Ga", 0.4932, 0.9937, 0.601], ["Ga", 0.6643, 0.327, 0.6013], ["Ga", 0.8304, 0.6617, 0.6008], ["Ga", 0.8326, 0.1614, 0.6011], ["N", 0.1611, 0.6591, 0.588], ["N", 0.3265, 0.9963, 0.5881], ["N", 0.1614, 0.1576, 0.5868], ["N", 0.3317, 0.4934, 0.5878], ["N", 0.4944, 0.8286, 0.5874], ["N", 0.4984, 0.3278, 0.5877], ["N", 0.6702, 0.6681, 0.5856], ["N", 0.8279, 0.9953, 0.5871], ["N", 0.6643, 0.1597, 0.588], ["N", 0.8297, 0.4936, 0.5881], ["N", 0.9985, 0.8273, 0.5871], ["N", 0.0002, 0.3309, 0.5885], ["Ga", 0.1657, 0.6656, 0.546], ["Ga", 0.3319, 0.9993, 0.5459], ["Ga", 0.1663, 0.1654, 0.5451], ["Ga", 0.3333, 0.4994, 0.5457], ["Ga", 0.4996, 0.8329, 0.5456], ["Ga", 0.5, 0.3326, 0.5456], ["Ga", 0.6678, 0.6675, 0.5448], ["Ga", 0.8323, 0.9993, 0.5454], ["Ga", 0.6664, 0.1656, 0.5457], ["Ga", 0.8332, 0.4994, 0.5459], ["Ga", 0.0002, 0.8324, 0.5455], ["Ga", 0.0002, 0.3337, 0.546], ["N", 0.0, 0.5, 0.5318], ["N", 0.1667, 0.8333, 0.5318], ["N", 0.0, 0.0, 0.5318], ["N", 0.1667, 0.3333, 0.5318], ["N", 0.3333, 0.6667, 0.5318], ["N", 0.3333, 0.1667, 0.5318], ["N", 0.5, 0.5, 0.5318], ["N", 0.6667, 0.8333, 0.5318], ["N", 0.5, 0.0, 0.5318], ["N", 0.6667, 0.3333, 0.5318], ["N", 0.8333, 0.6667, 0.5318], ["N", 0.8333, 0.1667, 0.5318], ["Ga", 0.0, 0.5, 0.4898], ["Ga", 0.1667, 0.8333, 0.4898], ["Ga", 0.0, 0.0, 0.4898], ["Ga", 0.1667, 0.3333, 0.4898], ["Ga", 0.3333, 0.6667, 0.4898], ["Ga", 0.3333, 0.1667, 0.4898], ["Ga", 0.5, 0.5, 0.4898], ["Ga", 0.6667, 0.8333, 0.4898], ["Ga", 0.5, 0.0, 0.4898], ["Ga", 0.6667, 0.3333, 0.4898], ["Ga", 0.8333, 0.6667, 0.4898], ["Ga", 0.8333, 0.1667, 0.4898], ["N", 0.1667, 0.6667, 0.4761], ["N", 0.3333, 1.0, 0.4761], ["N", 0.1667, 0.1667, 0.4761], ["N", 0.3333, 0.5, 0.4761], ["N", 0.5, 0.8333, 0.4761], ["N", 0.5, 0.3333, 0.4761], ["N", 0.6667, 0.6667, 0.4761], ["N", 0.8333, 1.0, 0.4761], ["N", 0.6667, 0.1667, 0.4761], ["N", 0.8333, 0.5, 0.4761], ["N", 0.0, 0.8333, 0.4761], ["N", 1.0, 0.3333, 0.4761], ["Ga", 0.1667, 0.6667, 0.4342], ["Ga", 0.3333, 1.0, 0.4342], ["Ga", 0.1667, 0.1667, 0.4342], ["Ga", 0.3333, 0.5, 0.4342], ["Ga", 0.5, 0.8333, 0.4342], ["Ga", 0.5, 0.3333, 0.4342], ["Ga", 0.6667, 0.6667, 0.4342], ["Ga", 0.8333, 1.0, 0.4342], ["Ga", 0.6667, 0.1667, 0.4342], ["Ga", 0.8333, 0.5, 0.4342], ["Ga", 0.0, 0.8333, 0.4342], ["Ga", 1.0, 0.3333, 0.4342], ["N", 0.0, 0.5, 0.4205], ["N", 0.1667, 0.8333, 0.4205], ["N", 0.0, 0.0, 0.4205], ["N", 0.1667, 0.3333, 0.4205], ["N", 0.3333, 0.6667, 0.4205], ["N", 0.3333, 0.1667, 0.4205], ["N", 0.5, 0.5, 0.4205], ["N", 0.6667, 0.8333, 0.4205], ["N", 0.5, 0.0, 0.4205], ["N", 0.6667, 0.3333, 0.4205], ["N", 0.8333, 0.6667, 0.4205], ["N", 0.8333, 0.1667, 0.4205], ["Ga", 0.0, 0.5, 0.3785], ["Ga", 0.1667, 0.8333, 0.3785], ["Ga", 0.0, 0.0, 0.3785], ["Ga", 0.1667, 0.3333, 0.3785], ["Ga", 0.3333, 0.6667, 0.3785], ["Ga", 0.3333, 0.1667, 0.3785], ["Ga", 0.5, 0.5, 0.3785], ["Ga", 0.6667, 0.8333, 0.3785], ["Ga", 0.5, 0.0, 0.3785], ["Ga", 0.6667, 0.3333, 0.3785], ["Ga", 0.8333, 0.6667, 0.3785], ["Ga", 0.8333, 0.1667, 0.3785], ["N", 0.1667, 0.6667, 0.3648], ["N", 0.3333, 1.0, 0.3648], ["N", 0.1667, 0.1667, 0.3648], ["N", 0.3333, 0.5, 0.3648], ["N", 0.5, 0.8333, 0.3648], ["N", 0.5, 0.3333, 0.3648], ["N", 0.6667, 0.6667, 0.3648], ["N", 0.8333, 1.0, 0.3648], ["N", 0.6667, 0.1667, 0.3648], ["N", 0.8333, 0.5, 0.3648], ["N", 0.0, 0.8333, 0.3648], ["N", 1.0, 0.3333, 0.3648], ["H", 0.3333, 1.0, 0.343], ["H", 0.1667, 0.1667, 0.343], ["H", 0.3333, 0.5, 0.343], ["H", 0.5, 0.8333, 0.343], ["H", 0.6667, 0.6667, 0.343], ["H", 0.6667, 0.1667, 0.343], ["H", 0.8333, 0.5, 0.343], ["H", 0.0, 0.8333, 0.343], ["H", 1.0, 0.3333, 0.343], ["Ga", 0.0067, 0.501, 0.0015], ["Ga", 0.153, 0.826, 0.9993], ["Ga", 0.9995, 0.0032, 0.0026], ["Ga", 0.1659, 0.335, 0.9997], ["Ga", 0.3323, 0.6691, 0.0004], ["Ga", 0.3332, 0.1673, 1.0], ["Ga", 0.4984, 0.5008, 0.9999], ["Ga", 0.6595, 0.8355, 0.0011], ["Ga", 0.4953, 0.9997, 0.0016], ["Ga", 0.6657, 0.3332, 0.0016], ["Ga", 0.8315, 0.6721, 0.0037], ["Ga", 0.8345, 0.1691, 0.9983], ["N", 0.1672, 0.6691, 0.0144], ["N", 0.324, 0.9953, 0.0127], ["N", 0.1703, 0.1716, 0.0142], ["N", 0.3328, 0.5025, 0.0135], ["N", 0.4948, 0.8345, 0.0149], ["N", 0.5005, 0.3355, 0.0141], ["N", 0.6622, 0.6685, 0.0141], ["N", 0.828, 0.0009, 0.0135], ["N", 0.6663, 0.1655, 0.0138], ["N", 0.8357, 0.5025, 0.013], ["N", 0.9976, 0.8367, 0.0157], ["N", 0.999, 0.3305, 0.0144], ["Ga", 0.1672, 0.6674, 0.0559], ["Ga", 0.3315, 0.9991, 0.0552], ["Ga", 0.168, 0.1682, 0.0558], ["Ga", 0.3331, 0.5002, 0.0554], ["Ga", 0.4991, 0.8332, 0.0562], ["Ga", 0.4999, 0.3337, 0.0558], ["Ga", 0.6654, 0.6668, 0.0561], ["Ga", 0.8324, 0.0006, 0.0556], ["Ga", 0.6674, 0.1662, 0.0557], ["Ga", 0.834, 0.4999, 0.0557], ["Ga", 0.0008, 0.8343, 0.0567], ["Ga", 0.9999, 0.3321, 0.0558], ["N", 0.0, 0.5, 0.0694], ["N", 0.1667, 0.8333, 0.0694], ["N", 0.0, 0.0, 0.0694], ["N", 0.1667, 0.3333, 0.0694], ["N", 0.3333, 0.6667, 0.0694], ["N", 0.3333, 0.1667, 0.0694], ["N", 0.5, 0.5, 0.0694], ["N", 0.6667, 0.8333, 0.0694], ["N", 0.5, 0.0, 0.0694], ["N", 0.6667, 0.3333, 0.0694], ["N", 0.8333, 0.6667, 0.0694], ["N", 0.8333, 0.1667, 0.0694], ["Ga", 0.0, 0.5, 0.1113], ["Ga", 0.1667, 0.8333, 0.1113], ["Ga", 0.0, 0.0, 0.1113], ["Ga", 0.1667, 0.3333, 0.1113], ["Ga", 0.3333, 0.6667, 0.1113], ["Ga", 0.3333, 0.1667, 0.1113], ["Ga", 0.5, 0.5, 0.1113], ["Ga", 0.6667, 0.8333, 0.1113], ["Ga", 0.5, 0.0, 0.1113], ["Ga", 0.6667, 0.3333, 0.1113], ["Ga", 0.8333, 0.6667, 0.1113], ["Ga", 0.8333, 0.1667, 0.1113], ["N", 0.1667, 0.6667, 0.125], ["N", 0.3333, 1.0, 0.125], ["N", 0.1667, 0.1667, 0.125], ["N", 0.3333, 0.5, 0.125], ["N", 0.5, 0.8333, 0.125], ["N", 0.5, 0.3333, 0.125], ["N", 0.6667, 0.6667, 0.125], ["N", 0.8333, 1.0, 0.125], ["N", 0.6667, 0.1667, 0.125], ["N", 0.8333, 0.5, 0.125], ["N", 0.0, 0.8333, 0.125], ["N", 1.0, 0.3333, 0.125], ["Ga", 0.1667, 0.6667, 0.1669], ["Ga", 0.3333, 1.0, 0.1669], ["Ga", 0.1667, 0.1667, 0.1669], ["Ga", 0.3333, 0.5, 0.1669], ["Ga", 0.5, 0.8333, 0.1669], ["Ga", 0.5, 0.3333, 0.1669], ["Ga", 0.6667, 0.6667, 0.1669], ["Ga", 0.8333, 1.0, 0.1669], ["Ga", 0.6667, 0.1667, 0.1669], ["Ga", 0.8333, 0.5, 0.1669], ["Ga", 0.0, 0.8333, 0.1669], ["Ga", 1.0, 0.3333, 0.1669], ["N", 0.0, 0.5, 0.1806], ["N", 0.1667, 0.8333, 0.1806], ["N", 0.0, 0.0, 0.1806], ["N", 0.1667, 0.3333, 0.1806], ["N", 0.3333, 0.6667, 0.1806], ["N", 0.3333, 0.1667, 0.1806], ["N", 0.5, 0.5, 0.1806], ["N", 0.6667, 0.8333, 0.1806], ["N", 0.5, 0.0, 0.1806], ["N", 0.6667, 0.3333, 0.1806], ["N", 0.8333, 0.6667, 0.1806], ["N", 0.8333, 0.1667, 0.1806], ["Ga", 0.0, 0.5, 0.2226], ["Ga", 0.1667, 0.8333, 0.2226], ["Ga", 0.0, 0.0, 0.2226], ["Ga", 0.1667, 0.3333, 0.2226], ["Ga", 0.3333, 0.6667, 0.2226], ["Ga", 0.3333, 0.1667, 0.2226], ["Ga", 0.5, 0.5, 0.2226], ["Ga", 0.6667, 0.8333, 0.2226], ["Ga", 0.5, 0.0, 0.2226], ["Ga", 0.6667, 0.3333, 0.2226], ["Ga", 0.8333, 0.6667, 0.2226], ["Ga", 0.8333, 0.1667, 0.2226], ["N", 0.1667, 0.6667, 0.2363], ["N", 0.3333, 1.0, 0.2363], ["N", 0.1667, 0.1667, 0.2363], ["N", 0.3333, 0.5, 0.2363], ["N", 0.5, 0.8333, 0.2363], ["N", 0.5, 0.3333, 0.2363], ["N", 0.6667, 0.6667, 0.2363], ["N", 0.8333, 1.0, 0.2363], ["N", 0.6667, 0.1667, 0.2363], ["N", 0.8333, 0.5, 0.2363], ["N", 0.0, 0.8333, 0.2363], ["N", 1.0, 0.3333, 0.2363], ["H", 0.3333, 1.0, 0.2581], ["H", 0.1667, 0.1667, 0.2581], ["H", 0.3333, 0.5, 0.2581], ["H", 0.5, 0.8333, 0.2581], ["H", 0.6667, 0.6667, 0.2581], ["H", 0.6667, 0.1667, 0.2581], ["H", 0.8333, 0.5, 0.2581], ["H", 0.0, 0.8333, 0.2581], ["H", 1.0, 0.3333, 0.2581], ["O", 0.3306, 0.658, 0.6406], ["O", 0.4602, 0.7754, 0.687], ["O", 0.9212, 0.7635, 0.6952], ["O", 0.4427, 0.3045, 0.8076], ["O", 0.6069, 0.8087, 0.9082], ["Hf", 0.82, 0.305, 0.6674], ["O", 0.1835, 0.1798, 0.6843], ["O", 0.958, 0.969, 0.639], ["O", 0.0081, 0.0287, 0.9646], ["O", 0.5068, 0.5065, 0.9598], ["O", 0.4997, 0.286, 0.7005], ["B", 0.4304, 0.2597, 0.835], ["O", 0.3353, 0.1927, 0.6429], ["O", 0.1427, 0.1916, 0.9124], ["Hf", 0.3212, 0.8118, 0.6677], ["O", 0.8487, 0.5418, 0.7515], ["Hf", 0.5128, 0.067, 0.727], ["Hf", 0.9369, 0.9053, 0.7259], ["Hf", 0.8567, 0.3775, 0.9378], ["O", 0.6532, 0.5868, 0.7967], ["Hf", 0.4838, 0.1572, 0.6645], ["O", 0.2747, 0.3092, 0.7536], ["O", 0.024, 0.0162, 0.856], ["O", 0.9841, 0.4825, 0.8304], ["O", 0.8316, 0.4684, 0.6915], ["O", 0.5037, 0.0105, 0.9081], ["O", 0.8214, 0.8824, 0.82], ["O", 0.5011, 0.6567, 0.7672], ["Hf", 0.9316, 0.3729, 0.8656], ["Hf", 0.8665, 0.3702, 0.7739], ["O", 0.6921, 0.9584, 0.7854], ["O", 0.9438, 0.7071, 0.8115], ["Hf", 0.1929, 0.5221, 0.9323], ["Hf", 0.3597, 0.3489, 0.7137], ["O", 0.7719, 0.1927, 0.8542], ["O", 0.3676, 0.1882, 0.9608], ["Hf", 0.5189, 0.1683, 0.9354], ["O", 0.1895, 0.9171, 0.8405], ["O", 0.603, 0.4926, 0.8488], ["B", 0.259, 0.8484, 0.8386], ["O", 0.5115, 0.207, 0.8497], ["O", 0.6484, 0.8139, 0.6405], ["O", 0.6444, 0.5585, 0.9084], ["Hf", 0.6196, 0.4075, 0.883], ["Hf", 0.5311, 0.7356, 0.7247], ["O", 0.8346, 0.6959, 0.9632], ["O", 0.0063, 0.3987, 0.9088], ["O", 0.1746, 0.9152, 0.7846], ["O", 0.6314, 0.6764, 0.6905], ["O", 0.9098, 0.832, 0.7689], ["Hf", 0.0964, 0.2591, 0.7763], ["Hf", 0.6908, 0.4168, 0.7242], ["B", 0.9492, 0.6822, 0.9516], ["Hf", 0.1753, 0.5633, 0.8175], ["O", 0.3563, 0.3939, 0.6702], ["Hf", 0.7815, 0.044, 0.8203], ["O", 0.1893, 0.3531, 0.9598], ["O", 0.6935, 0.2811, 0.9079], ["O", 0.3007, 0.7171, 0.9074], ["B", 0.9711, 0.2256, 0.7243], ["O", 0.067, 0.3091, 0.8552], ["O", 0.3564, 0.0556, 0.7506], ["B", 0.2643, 0.2627, 0.6579], ["O", 0.6735, 0.31, 0.9621], ["O", 0.8684, 0.9643, 0.6899], ["B", 0.2231, 0.9626, 0.7573], ["O", 0.0602, 0.5598, 0.7797], ["O", 0.8377, 0.8836, 0.9213], ["O", 0.7972, 0.0526, 0.9025], ["B", 0.287, 0.7221, 0.8773], ["Hf", 0.4739, 0.8429, 0.9344], ["Hf", 0.5689, 0.0707, 0.8656], ["O", 0.5948, 0.9507, 0.8402], ["O", 0.0328, 0.4781, 0.9632], ["Hf", 0.6735, 0.6866, 0.9382], ["O", 0.3315, 0.2604, 0.8526], ["Hf", 0.4608, 0.6064, 0.6639], ["O", 0.5183, 0.9046, 0.7368], ["O", 0.1516, 0.7945, 0.6417], ["O", 0.3822, 0.5368, 0.7122], ["Hf", 0.0142, 0.7161, 0.7707], ["O", 0.4474, 0.2693, 0.9099], ["O", 0.4561, 0.9911, 0.6401], ["O", 0.5517, 0.541, 0.6368], ["O", 0.8531, 0.6754, 0.6405], ["O", 0.9648, 0.4808, 0.6435], ["O", 0.6613, 0.2921, 0.6413], ["O", 0.3799, 0.9933, 0.6922], ["O", 0.7335, 0.8212, 0.7374], ["Hf", 0.9581, 0.1051, 0.9338], ["O", 0.2189, 0.603, 0.8622], ["Hf", 0.9923, 0.1283, 0.6649], ["O", 0.2622, 0.7678, 0.8169], ["Hf", 0.71, 0.7864, 0.7815], ["O", 0.3285, 0.6798, 0.9601], ["O", 0.6492, 0.1705, 0.6902], ["Hf", 0.7666, 0.5286, 0.8247], ["O", 0.8126, 0.4753, 0.8669], ["O", 0.9111, 0.235, 0.7963], ["O", 0.6882, 0.26, 0.7453], ["O", 0.3361, 0.8538, 0.8646], ["O", 0.9053, 0.577, 0.9324], ["B", 0.7456, 0.9159, 0.9074], ["Hf", 0.4506, 0.4549, 0.7809], ["O", 0.859, 0.192, 0.9576], ["Hf", 0.3412, 0.338, 0.9352], ["O", 0.3231, 0.4782, 0.913], ["Hf", 0.9897, 0.653, 0.6697], ["O", 0.1165, 0.8849, 0.7371], ["O", 0.0785, 0.7584, 0.9628], ["O", 0.7382, 0.3699, 0.8024], ["O", 0.4873, 0.996, 0.9616], ["O", 0.1604, 0.2726, 0.6395], ["O", 0.156, 0.6921, 0.6913], ["O", 0.5388, 0.4429, 0.7431], ["O", 0.9422, 0.2402, 0.6961], ["O", 0.6167, 0.8152, 0.962], ["Hf", 0.1487, 0.2009, 0.8683], ["O", 0.9963, 0.1219, 0.7356], ["Hf", 0.0345, 0.9296, 0.8185], ["Hf", 0.7905, 0.7918, 0.663], ["O", 0.8617, 0.178, 0.6415], ["O", 0.992, 0.325, 0.7442], ["O", 0.2444, 0.4384, 0.7982], ["O", 0.0805, 0.1088, 0.7994]]}, "structure_after_r2scan": {"lattice_angstrom": [[9.567, 5.524, 0.0], [-9.567, 5.524, 0.0], [0.0, 0.0, 46.676]], "sites_fractional": [["Ga", 0.0006, 0.498, 0.603], ["Ga", 0.166, 0.8292, 0.6026], ["Ga", 0.9979, 0.9936, 0.5996], ["Ga", 0.171, 0.3283, 0.6006], ["Ga", 0.3332, 0.6627, 0.6012], ["Ga", 0.3333, 0.1671, 0.6014], ["Ga", 0.5106, 0.5043, 0.5998], ["Ga", 0.6656, 0.8302, 0.601], ["Ga", 0.4979, 0.9961, 0.6009], ["Ga", 0.669, 0.3294, 0.6013], ["Ga", 0.8345, 0.6646, 0.6008], ["Ga", 0.838, 0.1643, 0.6012], ["N", 0.166, 0.6624, 0.588], ["N", 0.3311, 0.9991, 0.588], ["N", 0.1665, 0.1609, 0.5867], ["N", 0.336, 0.4966, 0.5877], ["N", 0.4987, 0.8308, 0.5873], ["N", 0.5029, 0.331, 0.5878], ["N", 0.6749, 0.6711, 0.5853], ["N", 0.8328, 0.9984, 0.5869], ["N", 0.6691, 0.1621, 0.5879], ["N", 0.8338, 0.4965, 0.588], ["N", 0.0029, 0.8301, 0.5871], ["N", 0.005, 0.3338, 0.5883], ["Ga", 0.1663, 0.666, 0.5461], ["Ga", 0.3323, 0.9996, 0.546], ["Ga", 0.1668, 0.1657, 0.5452], ["Ga", 0.3337, 0.4998, 0.5457], ["Ga", 0.5, 0.8331, 0.5457], ["Ga", 0.5005, 0.333, 0.5458], ["Ga", 0.6685, 0.668, 0.5448], ["Ga", 0.8328, 0.9997, 0.5455], ["Ga", 0.667, 0.1658, 0.5459], ["Ga", 0.8335, 0.4998, 0.546], ["Ga", 0.0006, 0.8327, 0.5456], ["Ga", 0.0008, 0.3341, 0.5461], ["N", 0.0, 0.5, 0.5318], ["N", 0.1667, 0.8333, 0.5318], ["N", 0.0, 0.0, 0.5318], ["N", 0.1667, 0.3333, 0.5318], ["N", 0.3333, 0.6667, 0.5318], ["N", 0.3333, 0.1667, 0.5318], ["N", 0.5, 0.5, 0.5318], ["N", 0.6667, 0.8333, 0.5318], ["N", 0.5, 0.0, 0.5318], ["N", 0.6667, 0.3333, 0.5318], ["N", 0.8333, 0.6667, 0.5318], ["N", 0.8333, 0.1667, 0.5318], ["Ga", 0.0, 0.5, 0.4898], ["Ga", 0.1667, 0.8333, 0.4898], ["Ga", 0.0, 0.0, 0.4898], ["Ga", 0.1667, 0.3333, 0.4898], ["Ga", 0.3333, 0.6667, 0.4898], ["Ga", 0.3333, 0.1667, 0.4898], ["Ga", 0.5, 0.5, 0.4898], ["Ga", 0.6667, 0.8333, 0.4898], ["Ga", 0.5, 0.0, 0.4898], ["Ga", 0.6667, 0.3333, 0.4898], ["Ga", 0.8333, 0.6667, 0.4898], ["Ga", 0.8333, 0.1667, 0.4898], ["N", 0.1667, 0.6667, 0.4761], ["N", 0.3333, 1.0, 0.4761], ["N", 0.1667, 0.1667, 0.4761], ["N", 0.3333, 0.5, 0.4761], ["N", 0.5, 0.8333, 0.4761], ["N", 0.5, 0.3333, 0.4761], ["N", 0.6667, 0.6667, 0.4761], ["N", 0.8333, 1.0, 0.4761], ["N", 0.6667, 0.1667, 0.4761], ["N", 0.8333, 0.5, 0.4761], ["N", 0.0, 0.8333, 0.4761], ["N", 1.0, 0.3333, 0.4761], ["Ga", 0.1667, 0.6667, 0.4342], ["Ga", 0.3333, 1.0, 0.4342], ["Ga", 0.1667, 0.1667, 0.4342], ["Ga", 0.3333, 0.5, 0.4342], ["Ga", 0.5, 0.8333, 0.4342], ["Ga", 0.5, 0.3333, 0.4342], ["Ga", 0.6667, 0.6667, 0.4342], ["Ga", 0.8333, 1.0, 0.4342], ["Ga", 0.6667, 0.1667, 0.4342], ["Ga", 0.8333, 0.5, 0.4342], ["Ga", 0.0, 0.8333, 0.4342], ["Ga", 1.0, 0.3333, 0.4342], ["N", 0.0, 0.5, 0.4205], ["N", 0.1667, 0.8333, 0.4205], ["N", 0.0, 0.0, 0.4205], ["N", 0.1667, 0.3333, 0.4205], ["N", 0.3333, 0.6667, 0.4205], ["N", 0.3333, 0.1667, 0.4205], ["N", 0.5, 0.5, 0.4205], ["N", 0.6667, 0.8333, 0.4205], ["N", 0.5, 0.0, 0.4205], ["N", 0.6667, 0.3333, 0.4205], ["N", 0.8333, 0.6667, 0.4205], ["N", 0.8333, 0.1667, 0.4205], ["Ga", 0.0, 0.5, 0.3785], ["Ga", 0.1667, 0.8333, 0.3785], ["Ga", 0.0, 0.0, 0.3785], ["Ga", 0.1667, 0.3333, 0.3785], ["Ga", 0.3333, 0.6667, 0.3785], ["Ga", 0.3333, 0.1667, 0.3785], ["Ga", 0.5, 0.5, 0.3785], ["Ga", 0.6667, 0.8333, 0.3785], ["Ga", 0.5, 0.0, 0.3785], ["Ga", 0.6667, 0.3333, 0.3785], ["Ga", 0.8333, 0.6667, 0.3785], ["Ga", 0.8333, 0.1667, 0.3785], ["N", 0.1667, 0.6667, 0.3648], ["N", 0.3333, 1.0, 0.3648], ["N", 0.1667, 0.1667, 0.3648], ["N", 0.3333, 0.5, 0.3648], ["N", 0.5, 0.8333, 0.3648], ["N", 0.5, 0.3333, 0.3648], ["N", 0.6667, 0.6667, 0.3648], ["N", 0.8333, 1.0, 0.3648], ["N", 0.6667, 0.1667, 0.3648], ["N", 0.8333, 0.5, 0.3648], ["N", 0.0, 0.8333, 0.3648], ["N", 1.0, 0.3333, 0.3648], ["H", 0.3333, 1.0, 0.343], ["H", 0.1667, 0.1667, 0.343], ["H", 0.3333, 0.5, 0.343], ["H", 0.5, 0.8333, 0.343], ["H", 0.6667, 0.6667, 0.343], ["H", 0.6667, 0.1667, 0.343], ["H", 0.8333, 0.5, 0.343], ["H", 0.0, 0.8333, 0.343], ["H", 1.0, 0.3333, 0.343], ["Ga", 0.0068, 0.5008, 0.0015], ["Ga", 0.1533, 0.8257, 0.9988], ["Ga", 0.9999, 0.0043, 0.0006], ["Ga", 0.1665, 0.3349, 0.9993], ["Ga", 0.333, 0.6691, 0.0008], ["Ga", 0.333, 0.1668, 0.9992], ["Ga", 0.4985, 0.5008, 0.9991], ["Ga", 0.6596, 0.8364, 0.0006], ["Ga", 0.4951, 0.0, 0.0016], ["Ga", 0.6664, 0.3331, 0.0009], ["Ga", 0.8319, 0.6726, 0.0024], ["Ga", 0.8347, 0.1689, 0.9979], ["N", 0.1674, 0.6694, 0.0145], ["N", 0.3236, 0.9955, 0.0127], ["N", 0.1699, 0.1708, 0.0136], ["N", 0.3335, 0.5018, 0.0134], ["N", 0.4957, 0.8352, 0.015], ["N", 0.5008, 0.3353, 0.0134], ["N", 0.6628, 0.6686, 0.0135], ["N", 0.8296, 0.0014, 0.0131], ["N", 0.6671, 0.1661, 0.0136], ["N", 0.8358, 0.5032, 0.0127], ["N", 0.9974, 0.8379, 0.0148], ["N", 0.9995, 0.3301, 0.0143], ["Ga", 0.1673, 0.6677, 0.0559], ["Ga", 0.3311, 0.9991, 0.0551], ["Ga", 0.1676, 0.1678, 0.0553], ["Ga", 0.3332, 0.5, 0.0553], ["Ga", 0.4993, 0.8334, 0.0562], ["Ga", 0.4998, 0.3336, 0.0554], ["Ga", 0.6654, 0.6668, 0.0556], ["Ga", 0.8328, 0.0007, 0.0551], ["Ga", 0.6676, 0.1663, 0.0555], ["Ga", 0.8338, 0.5002, 0.0555], ["Ga", 0.0006, 0.8347, 0.0561], ["Ga", 1.0, 0.3319, 0.0557], ["N", 0.0, 0.5, 0.0694], ["N", 0.1667, 0.8333, 0.0694], ["N", 0.0, 0.0, 0.0694], ["N", 0.1667, 0.3333, 0.0694], ["N", 0.3333, 0.6667, 0.0694], ["N", 0.3333, 0.1667, 0.0694], ["N", 0.5, 0.5, 0.0694], ["N", 0.6667, 0.8333, 0.0694], ["N", 0.5, 0.0, 0.0694], ["N", 0.6667, 0.3333, 0.0694], ["N", 0.8333, 0.6667, 0.0694], ["N", 0.8333, 0.1667, 0.0694], ["Ga", 0.0, 0.5, 0.1113], ["Ga", 0.1667, 0.8333, 0.1113], ["Ga", 0.0, 0.0, 0.1113], ["Ga", 0.1667, 0.3333, 0.1113], ["Ga", 0.3333, 0.6667, 0.1113], ["Ga", 0.3333, 0.1667, 0.1113], ["Ga", 0.5, 0.5, 0.1113], ["Ga", 0.6667, 0.8333, 0.1113], ["Ga", 0.5, 0.0, 0.1113], ["Ga", 0.6667, 0.3333, 0.1113], ["Ga", 0.8333, 0.6667, 0.1113], ["Ga", 0.8333, 0.1667, 0.1113], ["N", 0.1667, 0.6667, 0.125], ["N", 0.3333, 1.0, 0.125], ["N", 0.1667, 0.1667, 0.125], ["N", 0.3333, 0.5, 0.125], ["N", 0.5, 0.8333, 0.125], ["N", 0.5, 0.3333, 0.125], ["N", 0.6667, 0.6667, 0.125], ["N", 0.8333, 1.0, 0.125], ["N", 0.6667, 0.1667, 0.125], ["N", 0.8333, 0.5, 0.125], ["N", 0.0, 0.8333, 0.125], ["N", 1.0, 0.3333, 0.125], ["Ga", 0.1667, 0.6667, 0.1669], ["Ga", 0.3333, 1.0, 0.1669], ["Ga", 0.1667, 0.1667, 0.1669], ["Ga", 0.3333, 0.5, 0.1669], ["Ga", 0.5, 0.8333, 0.1669], ["Ga", 0.5, 0.3333, 0.1669], ["Ga", 0.6667, 0.6667, 0.1669], ["Ga", 0.8333, 1.0, 0.1669], ["Ga", 0.6667, 0.1667, 0.1669], ["Ga", 0.8333, 0.5, 0.1669], ["Ga", 0.0, 0.8333, 0.1669], ["Ga", 1.0, 0.3333, 0.1669], ["N", 0.0, 0.5, 0.1806], ["N", 0.1667, 0.8333, 0.1806], ["N", 0.0, 0.0, 0.1806], ["N", 0.1667, 0.3333, 0.1806], ["N", 0.3333, 0.6667, 0.1806], ["N", 0.3333, 0.1667, 0.1806], ["N", 0.5, 0.5, 0.1806], ["N", 0.6667, 0.8333, 0.1806], ["N", 0.5, 0.0, 0.1806], ["N", 0.6667, 0.3333, 0.1806], ["N", 0.8333, 0.6667, 0.1806], ["N", 0.8333, 0.1667, 0.1806], ["Ga", 0.0, 0.5, 0.2226], ["Ga", 0.1667, 0.8333, 0.2226], ["Ga", 0.0, 0.0, 0.2226], ["Ga", 0.1667, 0.3333, 0.2226], ["Ga", 0.3333, 0.6667, 0.2226], ["Ga", 0.3333, 0.1667, 0.2226], ["Ga", 0.5, 0.5, 0.2226], ["Ga", 0.6667, 0.8333, 0.2226], ["Ga", 0.5, 0.0, 0.2226], ["Ga", 0.6667, 0.3333, 0.2226], ["Ga", 0.8333, 0.6667, 0.2226], ["Ga", 0.8333, 0.1667, 0.2226], ["N", 0.1667, 0.6667, 0.2363], ["N", 0.3333, 1.0, 0.2363], ["N", 0.1667, 0.1667, 0.2363], ["N", 0.3333, 0.5, 0.2363], ["N", 0.5, 0.8333, 0.2363], ["N", 0.5, 0.3333, 0.2363], ["N", 0.6667, 0.6667, 0.2363], ["N", 0.8333, 1.0, 0.2363], ["N", 0.6667, 0.1667, 0.2363], ["N", 0.8333, 0.5, 0.2363], ["N", 0.0, 0.8333, 0.2363], ["N", 1.0, 0.3333, 0.2363], ["H", 0.3333, 1.0, 0.2581], ["H", 0.1667, 0.1667, 0.2581], ["H", 0.3333, 0.5, 0.2581], ["H", 0.5, 0.8333, 0.2581], ["H", 0.6667, 0.6667, 0.2581], ["H", 0.6667, 0.1667, 0.2581], ["H", 0.8333, 0.5, 0.2581], ["H", 0.0, 0.8333, 0.2581], ["H", 1.0, 0.3333, 0.2581], ["O", 0.341, 0.6639, 0.6407], ["O", 0.4686, 0.7797, 0.6875], ["O", 0.9332, 0.7703, 0.6952], ["O", 0.4622, 0.312, 0.809], ["O", 0.5983, 0.805, 0.9083], ["Hf", 0.8316, 0.3107, 0.6672], ["O", 0.1981, 0.1851, 0.6838], ["O", 0.9703, 0.9788, 0.6387], ["O", 0.01, 0.0389, 0.9626], ["O", 0.5084, 0.5078, 0.9588], ["O", 0.5195, 0.2902, 0.7005], ["B", 0.4516, 0.2619, 0.8361], ["O", 0.347, 0.1965, 0.6424], ["O", 0.1423, 0.1984, 0.909], ["Hf", 0.3307, 0.8173, 0.6683], ["O", 0.8725, 0.5427, 0.7515], ["Hf", 0.5338, 0.0758, 0.7274], ["Hf", 0.9541, 0.9141, 0.7258], ["Hf", 0.8599, 0.3755, 0.9374], ["O", 0.6664, 0.5906, 0.7957], ["Hf", 0.4958, 0.1607, 0.6648], ["O", 0.2952, 0.3154, 0.752], ["O", 0.0195, 0.0744, 0.8462], ["O", 0.9862, 0.4673, 0.8234], ["O", 0.8427, 0.4728, 0.6913], ["O", 0.5072, 0.0156, 0.9088], ["O", 0.8393, 0.8655, 0.8204], ["O", 0.5179, 0.6621, 0.7667], ["Hf", 0.9738, 0.4159, 0.8648], ["Hf", 0.8916, 0.3755, 0.7779], ["O", 0.7212, 0.9647, 0.7898], ["O", 0.9615, 0.702, 0.8087], ["Hf", 0.1949, 0.522, 0.9332], ["Hf", 0.3824, 0.3564, 0.7131], ["O", 0.8325, 0.2177, 0.8562], ["O", 0.3646, 0.1878, 0.9599], ["Hf", 0.5192, 0.171, 0.9348], ["O", 0.1827, 0.9125, 0.8403], ["O", 0.6187, 0.506, 0.8491], ["B", 0.2537, 0.8426, 0.8415], ["O", 0.5446, 0.2247, 0.8518], ["O", 0.6627, 0.8247, 0.6401], ["O", 0.6631, 0.5721, 0.9075], ["Hf", 0.6379, 0.4185, 0.8821], ["Hf", 0.5479, 0.7435, 0.7247], ["O", 0.8354, 0.6961, 0.9619], ["O", 0.0086, 0.383, 0.9101], ["O", 0.1974, 0.9113, 0.7834], ["O", 0.6454, 0.6889, 0.69], ["O", 0.9285, 0.8347, 0.7686], ["Hf", 0.1136, 0.2583, 0.7737], ["Hf", 0.7109, 0.4187, 0.7258], ["B", 0.9514, 0.6821, 0.9508], ["Hf", 0.1872, 0.5569, 0.8155], ["O", 0.3731, 0.3982, 0.6698], ["Hf", 0.8232, 0.0485, 0.8248], ["O", 0.192, 0.3543, 0.9595], ["O", 0.7002, 0.2786, 0.9068], ["O", 0.291, 0.7214, 0.9112], ["B", 0.9852, 0.2368, 0.7237], ["O", 0.1414, 0.385, 0.8504], ["O", 0.3753, 0.0659, 0.75], ["B", 0.2781, 0.2676, 0.6577], ["O", 0.6763, 0.3112, 0.9615], ["O", 0.885, 0.9734, 0.6899], ["B", 0.243, 0.9694, 0.7564], ["O", 0.0942, 0.5678, 0.7776], ["O", 0.8344, 0.8939, 0.9197], ["O", 0.7749, 0.0529, 0.9022], ["B", 0.2571, 0.7278, 0.8823], ["Hf", 0.4723, 0.8473, 0.9349], ["Hf", 0.6337, 0.1067, 0.8708], ["O", 0.639, 0.972, 0.8465], ["O", 0.0331, 0.4793, 0.9634], ["Hf", 0.6716, 0.6872, 0.9377], ["O", 0.3419, 0.2471, 0.8531], ["Hf", 0.4696, 0.6118, 0.6647], ["O", 0.5401, 0.9142, 0.7373], ["O", 0.1606, 0.7996, 0.6417], ["O", 0.4012, 0.5436, 0.7115], ["Hf", 0.0362, 0.7171, 0.7686], ["O", 0.4621, 0.2861, 0.91], ["O", 0.4633, 0.9946, 0.6398], ["O", 0.5599, 0.5517, 0.6362], ["O", 0.8623, 0.6825, 0.6403], ["O", 0.9734, 0.4869, 0.6429], ["O", 0.6713, 0.2947, 0.6409], ["O", 0.3959, 0.9982, 0.6926], ["O", 0.7513, 0.8314, 0.7376], ["Hf", 0.9579, 0.1115, 0.9314], ["O", 0.1575, 0.6079, 0.8701], ["Hf", 0.0073, 0.1378, 0.6652], ["O", 0.2671, 0.7593, 0.8213], ["Hf", 0.7263, 0.7923, 0.7814], ["O", 0.3319, 0.6784, 0.9611], ["O", 0.6636, 0.1723, 0.6896], ["Hf", 0.7763, 0.5355, 0.8226], ["O", 0.831, 0.4828, 0.8653], ["O", 0.9378, 0.2333, 0.797], ["O", 0.7079, 0.2607, 0.7458], ["O", 0.32, 0.8512, 0.8682], ["O", 0.9107, 0.5764, 0.9317], ["B", 0.7335, 0.9171, 0.9073], ["Hf", 0.4647, 0.4581, 0.7805], ["O", 0.858, 0.1919, 0.9574], ["Hf", 0.3397, 0.3369, 0.9338], ["O", 0.3267, 0.4833, 0.9125], ["Hf", 0.9981, 0.6578, 0.6697], ["O", 0.1361, 0.899, 0.736], ["O", 0.0804, 0.7618, 0.962], ["O", 0.7437, 0.3754, 0.8005], ["O", 0.4839, 0.9989, 0.9621], ["O", 0.1746, 0.2808, 0.6393], ["O", 0.1639, 0.6949, 0.6913], ["O", 0.5593, 0.4506, 0.7426], ["O", 0.958, 0.2528, 0.6955], ["O", 0.6194, 0.8221, 0.9618], ["Hf", 0.1688, 0.2337, 0.8648], ["O", 0.0138, 0.1336, 0.734], ["Hf", 0.0469, 0.9279, 0.8139], ["Hf", 0.8036, 0.8025, 0.6628], ["O", 0.8754, 0.1853, 0.6411], ["O", 0.003, 0.3316, 0.7444], ["O", 0.2662, 0.443, 0.7956], ["O", 0.1068, 0.1011, 0.7917]]}, "definitions": "The barrier for holes is the channel's valence edge less the insulator's, and that for electrons is the insulator's conduction edge less the channel's. By our own rule, the glass's valence edge passes over one filled level for every 20 anions, which in oxides usually puts it 0.2 to 0.7 eV under the highest, and with nitrogen can put it further. Its conduction edge passes over up to as many empty levels that are spread over fewer than ten atoms.", "run_times": ["r²SCAN and HSE06 on the channel's crystal (4 atoms): 11 s on 16 vCPUs (Intel Xeon).", "melt, quench and vibrations of the glass with PET-MAD, 6 runs (116 atoms): 1,076 to 4,463 s each on 4 vCPUs (AMD EPYC, Intel Xeon).", "r²SCAN relaxation of the glass in the DFT code, 6 runs (116 atoms): 196 to 1,174 s each on 16 vCPUs (AMD EPYC, Intel Xeon).", "levels of the glass in the DFT code, once with HSE06 and twice with dielectric-dependent PBE0, 6 runs (116 atoms): 834 to 1,668 s each on 16 vCPUs (Intel Xeon).", "melt and quench of the insulator on the channel with PET-MAD, 10 runs (293 atoms): 822 to 1,838 s each on 16 vCPUs (AMD EPYC, Intel Xeon).", "r²SCAN relaxation of the stack in the DFT code, 10 runs (383 atoms): 527 to 938 s each on 16 vCPUs (AMD EPYC, Intel Xeon)."]}